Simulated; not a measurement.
{"formula": "Y3Au2Ge4", "space_group": "C2/m", "property": "relaxed structure and formation energy", "method": {"name": "r²SCAN", "program": "our DFT code", "known_error": "On alloys and other crystals with few anions or none in our tests, it missed measured formation enthalpies by 0.05 eV per atom and volumes by 1.5% on average. Its competing phases and elements may have used any of our builds. Put on one zero, their energies agreed within 0.13 meV per atom in nine of ten, but about one magnetic run in fifty ended in another state."}, "notes": ["DFT took every step of the relaxation. No distortion of lower symmetry was looked for, except any that an order of spins or orbitals brings, so the crystal may be unstable against one.", "The values with spin–orbit coupling rest on a further run, with no atom moved. All the others leave it out. In our tests on six compounds, our DFT code and VASP differed by 0.01 eV per atom on average in the coupling's effect on the formation energy.", "The hull is built from a list of measured and predicted phases of these elements, in the same method. Most of those were relaxed by a learned potential and then loosely by DFT, which in a few left the potential's cell as it was.", "In our tests the cohesive energies of 22 transition metals missed by 0.4 eV per atom on average, and a compound carries its elements' errors in proportion.", "The states at the Fermi level are averaged over about 0.1 eV.", "A label such as Y1 counts that element's sites, in the structure's order.", "The formation energy is relative to hcp Y (ferromagnetic in r²SCAN, unlike the real metal; the moments lower that metal by about 40 meV per Y atom), fcc Au and diamond Ge.", "Our list of phases has no other structure of this formula, so none was compared."], "caution": "Some of these results are doubtful; see the notes after them.", "structure": {"cell": {"a": 10.848, "b": 4.352, "c": 8.329, "beta": 102.44}, "sites": [["Y", "2a", 0, 0, 0], ["Y", "4i", 0.335, 0, 0.3307], ["Au", "4i", 0.3782, 0, 0.7087], ["Ge", "4i", 0.0439, 0, 0.3761], ["Ge", "4i", 0.2912, 0, 0.9605]], "relaxed_in": "r²SCAN", "before_relaxation": {"source": "a calculated one from the Alexandria database", "space_group": "C2/m", "cell": {"a": 10.807, "b": 4.443, "c": 8.366, "beta": 104.04}, "sites": [["Y", "2a", 0, 0, 0], ["Y", "4i", 0.3372, 0, 0.3272], ["Au", "4i", 0.3787, 0, 0.7108], ["Ge", "4i", 0.0497, 0, 0.3808], ["Ge", "4i", 0.2848, 0, 0.9576]]}}, "values": {"formation_energy_eV_per_atom": -0.819, "energy_above_hull_meV_per_atom": 23, "cohesive_energy_eV_per_atom": 4.68, "band_gap_eV": 0.0, "states_at_fermi_level_per_eV_per_atom": 0.4, "unenhanced_sommerfeld_coefficient_mJ_per_K2_per_mol_of_atoms": 0.95, "density_g_per_cm3": 8.23, "volume_Å3_per_atom": 21.33, "magnetic_order": "none", "formation_energy_with_spin_orbit_eV_per_atom": -0.837, "band_gap_with_spin_orbit_eV": 0.0, "states_at_fermi_level_with_spin_orbit_per_eV_per_atom": 0.38, "dimensions_of_bonding": 3, "is_polar": false, "nearest_neighbours_Å": {"Ge–Ge": 2.45, "Au–Ge": 2.48, "Y–Ge": 3.02}, "neighbours": {"Y1": "8 Ge (2 at 3.07, 4 at 3.11 and 2 at 3.25 Å) and 4 Au at 3.31 Å", "Y2": "8 Ge at 3.02 to 3.33 Å and 4 Au (1 at 3.08, 2 at 3.14 and 1 at 3.20 Å)", "Au": "3 Ge (1 at 2.48 and 2 at 2.49 Å) and 6 Y at 3.08 to 3.31 Å", "Ge1": "1 Ge at 2.45 Å, 2 Au at 2.49 Å and 6 Y at 3.07 to 3.32 Å", "Ge2": "1 Au at 2.48 Å, 2 Ge at 2.49 Å and 6 Y at 3.02 to 3.33 Å"}, "lowest_mixture_of_other_formulas": [{"formula": "YAuGe", "space_group": "P6_3mc", "share_of_atoms": 0.667, "formation_energy_eV_per_atom": -0.919, "structure_is_from": "the Materials Project"}, {"formula": "Y3Ge5", "space_group": "Fdd2", "share_of_atoms": 0.296, "formation_energy_eV_per_atom": -0.774, "structure_is_from": "the Materials Project"}, {"formula": "Ge", "share_of_atoms": 0.037}], "energy_above_that_mixture_meV_per_atom": 23}, "notes_on_the_results": {"notes": ["Started from a learned potential's guess instead, DFT relaxes the crystal into another form, which isn't clearly lower.", "No lower state came from starting with parallel spins."]}, "run_times": {"relaxation_and_ground_state": ["The learned potential PET-MAD, first guess at the structure, which DFT may not use (9 atoms): 18 s on 4 vCPUs (AMD EPYC).", "Our DFT code, r²SCAN single point, 4 runs (9 atoms): from 11 s (50 k-points, spin-polarised) to 12 s (60 k-points, spin-polarised) on 4 vCPUs (AMD EPYC), summing to 45 s.", "Our DFT code, r²SCAN single point, 6 runs (9 atoms): from 5 s to 10 s (both of those: 192 k-points, spin-polarised, light settings) on 16 vCPUs, summing to 47 s.", "Our DFT code, r²SCAN relaxation, 4 runs (9 atoms): from 9 s (100 k-points, 5 steps) to 24 s (480 k-points, 6 steps) on 16 vCPUs (AMD EPYC), summing to 62 s.", "Our DFT code, r²SCAN single point with band energies (9 atoms, 240 k-points, bands at 353 k-points): 21 s on 16 vCPUs (AMD EPYC).", "Our DFT code, r²SCAN single point with density of states (9 atoms, 98 k-points, 784-point k-mesh for the density of states): 11 s on 16 vCPUs (AMD EPYC).", "Our DFT code, r²SCAN+SOC single point with density of states (9 atoms, 98 k-points, 784-point k-mesh for the density of states): 31 s on 16 vCPUs (AMD EPYC).", "Together these used 50 vCPU-minutes."]}}